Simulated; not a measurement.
{"formula": "Ir3Ga2Al", "space_group": "P4/mmm", "property": "optical response and colour of a metal", "method": {"name": "r²SCAN", "program": "dft", "known_error": "In our tests on 21 metals, its reflectance near 633 nm missed the measured one by 4 percentage points in the median, but by 19 to 28 in copper, TiN and AuAl₂, and in an earlier test by 38 in VN."}, "notes": ["The spectrum is that of independent particles, without local fields or spin–orbit coupling. The free electrons' damping isn't calculated, but taken as 0.1 eV. The transitions between bands are smeared by 0.1 eV, and their lifetimes, which would smooth peaks and dips, are left out.", "A reflectance is a flat surface's at normal incidence, and the colour is that of its mirror reflection in daylight. They and ε are means over polarisations. The film is free-standing and has that mean ε, and the sunlight is AM1.5G. The sphere is far smaller than the wavelength, and a value for a range is a mean over photon energy.", "The lowest plasmon is taken as the first energy at which ε₁ rises through zero with an ε₂ under 2, or under 5 if that zero is sharp. The strongest peak of energy loss can lie far higher. Over 8 eV ε₁ often grazes zero, so the plasmon can be many eV wide, and another zero could have counted. Its energy hasn't been tested against measurement."], "values": {"unscreened_plasma_energy_of_free_electrons_eV": 4.43, "least_unscreened_plasma_energy_over_polarisations_eV": 4.34, "polarisation_of_plasmon_and_onset": "none, as they are those of the mean ε", "lowest_plasmon_eV": 20.02, "interband_onset_eV": null, "reflectance_percent": {"450 nm": 42, "550 nm": 45, "633 nm": 48, "650 nm": 49}, "permittivity_at_633_nm": {"ε1": 2.6, "ε2": 17}, "interband_ε2": {"0.5 eV": 32, "0.75 eV": 29, "1 eV": 29, "1.25 eV": 23, "1.5 eV": 21, "2 eV": 16, "3 eV": 15, "5 eV": 7.3}, "colour_CIELAB": {"L*": 73, "a*": 2, "b*": 3, "C*": 4}, "sunlight_absorbed_by_an_opaque_piece_percent": 48, "daylight_through_a_10_nm_film_percent": 30, "width_of_hyperbolic_range_eV": 0.0, "absorption_of_a_small_sphere_in_water_um2_per_um3": {"400 to 700 nm": 14, "700 to 1350 nm": 6.1}, "mean_interband_ε2_from_800_to_2500_nm": 26}, "structure": {"cell": {"a": 3.015, "c": 9.051}, "sites": [["Ir", "1a", 0, 0, 0], ["Ir", "2g", 0, 0, 0.3358], ["Ga", "2h", 0.5, 0.5, 0.1676], ["Al", "1d", 0.5, 0.5, 0.5]], "relaxed_in": "r²SCAN", "starting_structure": "a calculated one from the Alexandria database"}, "ground_state": {"method": "r²SCAN", "program": "dft", "energy_above_hull_meV_per_atom": 12, "magnetic_order": "none"}, "notes_on_the_results": {"notes": ["The free electrons' plasma energy is 4.43 eV (4.5 across c and 4.3 along c). The mean ε₁ first rises through zero at 1.19 eV, but with an ε₂ of 25 that is too damped to count as a plasmon. The lowest zero that is sharp, or has little loss, is the plasmon at 20.02 eV.", "Up to 8 eV, the mean ε₂ of the transitions between bands has local peaks of 15 at 3.9 eV and 12 at 7.3 eV. It is already over 1 at 0.3 eV, the lowest energy that is looked at, so no onset is given. A clear window, in which it stays under 1 just above the plasmon, is looked for only where the plasmon lies under 5 eV.", "The absorption of a small sphere of it in water has no strong, clear peak between 0.5 and 5 eV, but rises to 58 μm² per μm³ by 5 eV. The sphere's plasmon needs ε₁ near −3.5 and a small ε₂.", "From 1.09 eV to 1.44 eV, ε₁ is negative for one polarisation and positive for another. But to count as hyperbolic it has to be larger in size than ε₂ in both, and no such range is 0.05 eV wide. Within that stretch it comes nearest at 1.16 eV, where ε is −2.0 + 26i across c and 2.0 + 25i along c."]}, "run_times": {"this_property": ["r²SCAN single point with independent-particle optics (6 atoms, 726 k-points, 42 empty bands, k·p interpolation between the k-points): 8.0 min on 4 vCPUs (AMD EPYC)."]}}